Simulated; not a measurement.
{"formula": "MgCd4S5", "space_group": "I-4", "property": "point defect", "of": {"defect": "interstitial H"}, "method": {"name": "HSE06 supercell at one k-point, with the atoms held where r²SCAN+rVV10 left them after a search in PBEsol, and corrected for its size", "program": "VASP 6.6.1, with our DFT code for the band gap and the permittivities, and pydefect 0.10.1 for the correction", "known_error": "Hydrogen's levels were 0.09 eV from measured ones on average in eight semiconductors."}, "notes": ["Charges from +1 to −1 were calculated, in a supercell of 50 atoms whose images lie 10.9 Å apart. There, at one mean-value k-point, away from Γ, VASP relaxed eleven defect structures with PBEsol, and then, with r²SCAN+rVV10, the best at each charge that the defect held. A relaxation stops, often at its first step in the second functional, once it is predicted to gain under 4 meV more in the first or 8 meV in the second, and that gain is counted. One that runs out of steps may have up to 50 meV left. The size correction (after Kumagai and Oba) uses a static permittivity of 8.2.", "Only its likeliest places were calculated, so a lower one may have been missed. Only the nearest neighbours are listed, so longer bonds may be left out.", "The remaining notes are on the crystal's structure and ground state.", "The gap in r²SCAN+rVV10 is typically 20 to 30% too narrow, by our tests."], "caution": "Some of these results are doubtful; see the notes after them.", "values": {"host_band_gap_eV": 2.58, "stable_charges": [1, -1], "transition_levels": [{"charges": "+1/-1", "above_valence_band_eV": 2.21, "below_conduction_band_eV": 0.37}]}, "structure": {"cell": {"a": 9.181, "c": 5.81}, "sites": [["Mg", "2a", 0, 0, 0], ["Cd", "8g", 0.1005, 0.2981, 0.5008], ["S", "2c", 0, 0.5, 0.25], ["S", "8g", 0.0966, 0.8053, 0.7585]], "relaxed_in": "r²SCAN+rVV10", "starting_structure": "a calculated one, made by putting other elements into a structure from the Materials Project or the Crystallography Open Database and relaxing it with the learned potential PET-OMat"}, "ground_state": {"method": "r²SCAN+rVV10", "program": "our DFT code", "energy_above_hull_meV_per_atom": 14, "magnetic_order": "none"}, "notes_on_the_results": {"notes": ["VASP then ran HSE06 on three of the defect's structures and on the perfect cell, with the atoms held. Those are the states that were stable in r²SCAN or might become so, and the hybrid hasn't tested any other charge. The valence-band top is the perfect cell's highest level, moved by r²SCAN's step from its k-point to the true top, and the gap of 2.6 eV is HSE06's by our DFT code.", "As the Fermi level rises through the gap, the defect's charge goes from +1 to −1. (+1/−1) lies 2.21 eV above the valence-band top and 0.37 eV below the conduction-band bottom. It takes more than one electron at once (negative U), and there the charge 0 lies 0.33 eV higher by a hydrogen-like estimate.", "Counting from the valence-band top, the study from r²SCAN+rVV10's energies, in the same gap, has (+1/−1) at 2.07 eV.", "At a charge of +1, it has 1 S at 1.32 Å. At a charge of −1, it has 1 Mg at 2.07 Å and 3 Cd at 2.09 to 2.45 Å.", "HSE06 often makes so wide a gap too narrow, by a few tenths of an eV or, in the widest, by over 2 eV, so levels may lie further from one edge or both than is given, and one just inside the true gap may be missed."]}, "run_times": {"this_property": ["Our DFT code, r²SCAN single point, 2 runs (10 atoms): 8 s (45 k-points) and 16 s (160 k-points) on 4 vCPUs (AMD EPYC).", "Our DFT code, r²SCAN single point with band energies, 2 runs (10 atoms, 45 k-points): 8 s (bands at 3 k-points) and 15 s (bands at 42 k-points) on 4 vCPUs (AMD EPYC).", "Our DFT code, HSE06 single point (10 atoms, 45 k-points): 36 s on 16 vCPUs (AMD EPYC).", "Our DFT code, r²SCAN single point with band energies (10 atoms, 5×5×5 k-mesh, bands at 4 k-points): 12 s on 4 vCPUs (AMD EPYC).", "Our DFT code, r²SCAN DFPT Γ-point phonons, permittivity and Born charges with their ground state (10 atoms, 81 k-points, further k-points of its own for the field's response): 50 s on 16 vCPUs (AMD EPYC).", "pydefect, finite-size charge corrections, 13 runs: 2 to 3 s each on 4 vCPUs, summing to 28 s.", "Its runs, timed or not, include those on the perfect crystal, and the semilocal search for the defect's structures."]}}